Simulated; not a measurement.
{"formula": "Tm2Mo2C3", "space_group": "C2/m", "property": "surface energy and work function", "of": {"face": "(1 0 0)", "termination": "half a plane of C, with Tm at 1.22 Å beneath it as cut"}, "method": {"name": "r²SCAN on a slab", "program": "our DFT code", "known_error": "In our r²SCAN tests, work functions were 0.2 eV too low on average and up to 0.7 (37 faces of 16 crystals), and five elements' mean surface energies within 21% of measurement; compounds' are untested."}, "notes": ["The surface stress is rough: in our test on one face of a metal, it went from 0.8 to 1.9 N/m with the mesh and the thickness.", "The cut leaves half of one plane on each side, and a face that ends in a whole plane can have very different values.", "The cut breaks 21.3 Tm–Mo (3.27 Å), 10.6 Tm–C (2.49 Å), 5.3 Mo–C (2.02 Å) and 5.3 Tm–Tm (3.69 Å) bonds per nm², for the two new faces together.", "The slab is bare and stoichiometric. A learned potential (PET-OMat) chose its cut and starting positions, from which r²SCAN relaxed it. A reconstruction may have been missed, and no other thickness was tried.", "The remaining notes are on the crystal's structure and ground state.", "Tm is calculated as trivalent, with its 4f electrons held in the core, so their moment and levels are left out. Its PAW file is pslibrary's, regenerated with an added f projector that was set by agreement with VASP."], "caution": "The crystal's structure or ground state is in some doubt; see the notes after the results.", "values": {"surface_energy_J_per_m2": 2.59, "work_function_eV": 4.47, "tensile_surface_stress_averaged_over_directions_N_per_m": 0.2, "outer_atoms_move_out_from_slab_middle_A": {"C": -0.29}}, "structure": {"cell": {"a": 11.228, "b": 3.349, "c": 5.617, "beta": 108.56}, "sites": [["Tm", "4i", 0.385, 0, 0.6814], ["Mo", "4i", 0.1488, 0, 0.8706], ["C", "2a", 0, 0, 0], ["C", "4i", 0.2708, 0, 0.2456]], "relaxed_in": "r²SCAN", "starting_structure": "a calculated one from the Materials Project", "slab": {"atoms": 42, "thickness_A": 16.0, "surface_cell": {"a": 3.35, "b": 11.23, "gamma": 90.0}}}, "ground_state": {"method": "r²SCAN", "program": "our DFT code", "energy_above_hull_meV_per_atom": 38, "magnetic_order_without_4f_moments": "none"}, "notes_on_the_results": {"notes": ["Another cut of this face gives 2.57 J/m², as the mean of its two sides.", "The remaining notes are on the crystal's structure and ground state.", "The crystal lies 38 meV per atom above another structure of this formula, one from the Materials Project in space group C2/m too but with its atoms arranged differently."]}, "run_times": {"this_property": ["The learned potential PET-OMat, first guess at the structure, which DFT may not use (7 atoms): 10 s on 4 vCPUs (AMD EPYC).", "The learned potential PET-OMat, screening and relaxations of candidate slabs, 3 runs (at most 112 atoms): from 47 s (1 face) to 4.0 min (15 faces) on 16 vCPUs (AMD EPYC), summing to 5.5 min.", "Our DFT code, r²SCAN relaxation in a fixed cell, 4 runs (cell with vacuum): from 30 s (21 atoms, 121 k-points, 6 steps) to 77 s (42 atoms, 36 k-points, 6 steps) on 16 vCPUs, summing to 3.7 min.", "Our DFT code, r²SCAN single point, 8 runs: from 21 s (7 atoms, 2,210 k-points) to 82 s (42 atoms, 72 k-points, cell with vacuum) on 16 vCPUs, summing to 5.4 min.", "Together these used 3.9 vCPU-hours.", "These runs were for 4 cuts of its faces together."]}}